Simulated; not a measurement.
{"formula": "MgAl2Te3Se", "space_group": "P1", "property": "Raman spectrum", "method": {"name": "harmonic modes at Γ, from force constants by displacements in r²SCAN+rVV10, and Born charges and Raman tensors by perturbation theory in r²SCAN, with Placzek's formula for a powder's areas at 532 nm and 300 K, off resonance", "program": "The DFT code, with our own scripts for the modes, their symmetries and their areas", "known_error": "In our tests on 40 insulators, half of 110 measured Raman lines were met within 1.4%, and nine in ten within 7%; the line of largest area was the one that is measured strongest in 8 of 10 crystals (whose spectra we took from memory), and no efficiency was set against a measured one."}, "notes": ["Strongest means of largest area. Widths aren't calculated, and a narrow line may stand taller.", "Only a few kinds of bond are examined in naming a mode's motion, so it may also stretch others.", "Stability away from Γ wasn't calculated.", "The values leave out spin–orbit coupling.", "The remaining notes are on the crystal's structure and ground state.", "The gap in r²SCAN+rVV10 is typically 20 to 30% too narrow, by our tests.", "With spin–orbit coupling a gap in r²SCAN+rVV10 is usually too narrow, so it needn't be nearer the real one than the gap without."], "caution": "Some of these results are doubtful; see the notes after them.", "values": {"lines_allowed_by_symmetry": 18, "strongest_line_cm-1": 102, "strongest_line_percent_of_area": 35, "strongest_line_efficiency_1e-9_per_cm_per_sr": 1500, "total_efficiency_1e-9_per_cm_per_sr": 4100, "lines": [{"frequency_cm-1": 63, "symmetry": "A", "area_percent_of_strongest": 23, "kinetic_energy_and_motion": "Te 80%"}, {"frequency_cm-1": 69, "symmetry": "A", "area_percent_of_strongest": 18, "kinetic_energy_and_motion": "Te 71%, Se 20%"}, {"frequency_cm-1": 90, "symmetry": "A", "area_percent_of_strongest": 11, "kinetic_energy_and_motion": "Te 76%"}, {"frequency_cm-1": 94, "symmetry": "A", "area_percent_of_strongest": 19, "kinetic_energy_and_motion": "Te 83%"}, {"frequency_cm-1": 100, "symmetry": "A", "area_percent_of_strongest": 17, "kinetic_energy_and_motion": "Te 64%, Se 22%"}, {"frequency_cm-1": 102, "symmetry": "A", "area_percent_of_strongest": 100, "kinetic_energy_and_motion": "Te 79%"}, {"frequency_cm-1": 111, "symmetry": "A", "area_percent_of_strongest": 63, "kinetic_energy_and_motion": "Se 59%, Te 37%"}, {"frequency_cm-1": 143, "symmetry": "A", "area_percent_of_strongest": 16, "kinetic_energy_and_motion": "Te 57%, Se 39%"}, {"frequency_cm-1": 164, "symmetry": "A", "area_percent_of_strongest": 2, "kinetic_energy_and_motion": "Te 59%, Se 38%"}, {"frequency_cm-1": 237, "symmetry": "A", "area_percent_of_strongest": 2, "kinetic_energy_and_motion": "Mg 81%, Te 16%"}, {"frequency_cm-1": 244, "symmetry": "A", "area_percent_of_strongest": 1, "kinetic_energy_and_motion": "Mg 82%, Te 15%"}, {"frequency_cm-1": 264, "symmetry": "A", "area_percent_of_strongest": 2, "kinetic_energy_and_motion": "Mg 71%, Se 17%"}, {"frequency_cm-1": 277, "symmetry": "A", "area_percent_of_strongest": 1, "kinetic_energy_and_motion": "Al 77%"}, {"frequency_cm-1": 296, "symmetry": "A", "area_percent_of_strongest": 1, "kinetic_energy_and_motion": "Al 84%"}, {"frequency_cm-1": 309, "symmetry": "A", "area_percent_of_strongest": "<1", "kinetic_energy_and_motion": "Al 81%; stretches Al–Se"}, {"frequency_cm-1": 331, "symmetry": "A", "area_percent_of_strongest": "<1", "kinetic_energy_and_motion": "Al 90%"}, {"frequency_cm-1": 335, "symmetry": "A", "area_percent_of_strongest": "<1", "kinetic_energy_and_motion": "Al 85%"}, {"frequency_cm-1": 352, "symmetry": "A", "area_percent_of_strongest": 3, "kinetic_energy_and_motion": "Al 87%; stretches Al–Se"}], "optical_modes_by_where_symmetry_allows_them": {"Raman and infrared": "18A"}, "mean_electronic_permittivity": 6.04}, "structure": {"cell": {"a": 6.065, "b": 6.126, "c": 7.12, "alpha": 115.15, "beta": 113.92, "gamma": 90.99}, "sites": [["Mg", "1a", 0, 0, 0], ["Al", "1a", 0.5259, 0.5261, 0.0039], ["Al", "1a", 0.7603, 0.286, 0.5198], ["Te", "1a", 0.1463, 0.1438, 0.7357], ["Te", "1a", 0.4037, 0.8854, 0.2825], ["Te", "1a", 0.9043, 0.4293, 0.2813], ["Se", "1a", 0.6249, 0.6222, 0.7473]], "relaxed_in": "r²SCAN+rVV10", "starting_structure": "a calculated one from the Open Quantum Materials Database"}, "ground_state": {"method": "r²SCAN+rVV10", "program": "dft", "energy_above_hull_meV_per_atom": 10, "magnetic_order": "none"}, "notes_on_the_results": {"notes": ["In the vibration at 102 cm⁻¹, with the largest move of an atom taken as 0.1 Å, the first-order changes of length include +0.01 to +0.02 Å for Al–Se (2.42 Å long), 0.00 to +0.03 Å for Al–Te (2.62 to 2.63 Å long) and 0.00 to +0.04 Å for Mg–Te (2.79 to 2.80 Å long).", "For the three strongest lines, the sites with at least 15% of the kinetic energy are: Te2 (44%) and Te3 (33%) in the A line at 102 cm⁻¹; Se (59%) and Te1 (26%) in the A line at 111 cm⁻¹; Te2 (35%), Te3 (27%) and Te1 (19%) in the A line at 63 cm⁻¹. An element's sites are numbered in the structure's order.", "With a least direct gap of only 2.59 eV in r²SCAN+rVV10, the Raman strengths are rough, and in our test a gap of 1.2 eV gave ZnO the wrong strongest line. They grow fast as a gap narrows, so any error in the gap shows in them, and a laser of 2.33 eV that is near the real gap, or above it, gives other strengths, by resonance.", "Polar modes are given at their transverse frequencies, with only the Raman area that is scattered within about 15 cm⁻¹ of those. Their longitudinal and oblique waves scatter at other frequencies, up to 364 cm⁻¹, and are left out of the lines, the total and the shares."]}, "run_times": {"this_property": ["r²SCAN+rVV10 finite-difference Γ-point phonons with their ground state (7 atoms, 96 k-points): 2.2 min on 16 vCPUs (AMD EPYC).", "r²SCAN DFPT permittivity and Born charges with their ground state (7 atoms, 96 k-points, further k-points of its own for the field's response): 24 s on 16 vCPUs (AMD EPYC).", "r²SCAN DFPT Raman tensors and χ⁽²⁾ with their ground state (7 atoms, 4×4×4 k-mesh, 180-point k-mesh for the density and further k-points of its own for the field's response): 10 min on 16 vCPUs (Intel Xeon).", "Together these used 3.4 vCPU-hours."]}}